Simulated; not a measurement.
{"formula": "Mg3Rh3As", "space_group": "R-3m", "property": "relaxed structure and formation energy", "method": {"name": "r²SCAN", "program": "dft", "known_error": "On alloys and other crystals with few anions or none in our tests, it missed measured formation enthalpies by 0.05 eV per atom and volumes by 1.5% on average. Its competing phases and elements may have used any of our builds. Put on one zero, their energies agreed within 0.13 meV per atom in nine of ten, but about one magnetic run in fifty ended in another state."}, "notes": ["A learned potential took the relaxation's first steps, and DFT finished it. No distortion of lower symmetry was looked for, except any that an order of spins or orbitals brings, so the crystal may be unstable against one.", "The hull is built from a list of measured and predicted phases of these elements, in the same method. Most of those were relaxed by a learned potential and then loosely by DFT, which in a few left the potential's cell as it was.", "In our tests the cohesive energies of 22 transition metals missed by 0.4 eV per atom on average, and a compound carries its elements' errors in proportion.", "The states at the Fermi level are averaged over about 0.1 eV.", "The formation energy is relative to hcp Mg, fcc Rh and black As (not its usual form).", "Our list of phases has no other structure of this formula, so none was compared."], "structure": {"cell": {"a": 8.473, "c": 5.413}, "sites": [["Mg", "9d", 0.5, 0, 0.5], ["Rh", "9e", 0.5, 0, 0], ["As", "3b", 0, 0, 0.5]], "relaxed_in": "r²SCAN", "before_relaxation": {"source": "a calculated one from the Alexandria database", "space_group": "R-3m", "cell": {"a": 8.557, "c": 5.456}, "sites": [["Mg", "9d", 0.5, 0, 0.5], ["Rh", "9e", 0.5, 0, 0], ["As", "3b", 0, 0, 0.5]]}}, "values": {"formation_energy_eV_per_atom": -0.531, "energy_above_hull_meV_per_atom": 87, "cohesive_energy_eV_per_atom": 4.01, "band_gap_eV": 0.0, "states_at_fermi_level_per_eV_per_atom": 0.42, "unenhanced_sommerfeld_coefficient_mJ_per_K2_per_mol_of_atoms": 0.99, "density_g_per_cm3": 6.76, "volume_Å3_per_atom": 16.02, "magnetic_order": "none", "dimensions_of_bonding": 3, "is_polar": false, "nearest_neighbours_Å": {"Mg–Rh": 2.61, "Rh–As": 2.61}, "neighbours": {"Mg": "6 Rh (4 at 2.61 and 2 at 2.71 Å), 4 Mg at 3.04 Å and 2 As at 3.04 Å", "Rh": "6 Mg (4 at 2.61 and 2 at 2.71 Å), 2 As at 2.61 Å and 4 Rh at 3.04 Å", "As": "6 Rh at 2.61 Å and 6 Mg at 3.04 Å"}, "lowest_mixture_of_other_formulas": [{"formula": "Mg5Rh6As", "space_group": "Immm", "share_of_atoms": 0.802, "formation_energy_eV_per_atom": -0.583, "structure_is_from": "Alexandria"}, {"formula": "Mg3As2", "space_group": "Ia-3", "share_of_atoms": 0.131, "formation_energy_eV_per_atom": -0.794, "structure_is_from": "the Materials Project"}, {"formula": "Mg4Rh7As6", "space_group": "Im-3m", "share_of_atoms": 0.067, "formation_energy_eV_per_atom": -0.699, "structure_is_from": "the Materials Project"}], "energy_above_that_mixture_meV_per_atom": 87}, "notes_on_the_results": {"notes": ["No lower state came from starting with parallel spins."]}, "run_times": {"relaxation_and_ground_state": ["The learned potential PET-MAD, first guess at the structure, which DFT may not use (7 atoms): 10 s on 4 vCPUs (Intel Xeon).", "r²SCAN single point, 5 runs (7 atoms): from 4 s (7×7×7 k-mesh, light settings) to 8 s (10×10×10 k-mesh) on 4 vCPUs (AMD EPYC), summing to 31 s.", "r²SCAN relaxation (7 atoms, 7×7×7 k-mesh, 4 steps): 7 s on 4 vCPUs (AMD EPYC).", "r²SCAN single point with band energies (7 atoms, 8×8×8 k-mesh, bands at 249 k-points): 8 s on 16 vCPUs (AMD EPYC).", "Together these used 5.3 vCPU-minutes."]}}